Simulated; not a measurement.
{"formula": "AlGeO3", "space_group": "P-31m", "property": "band gap under pressure", "method": {"name": "r²SCAN, from cells of slightly less and more volume with the shape and atoms relaxed, at 0 K", "program": "dft", "known_error": "In our tests of r²SCAN on nine mostly stiff crystals without moments, the gap's dE/d ln V was on average 1.0 eV from the measured one and its dE/dP 7 meV per GPa, though a soft crystal's error per GPa can be many times that."}, "notes": ["The remaining notes are on the crystal's structure and ground state.", "The gap in r²SCAN is typically 20 to 30% too narrow, by our tests."], "structure": {"cell": {"a": 4.822, "c": 5.785}, "sites": [["Al", "2c", "1/3", "2/3", 0], ["Ge", "2e", 0, 0, 0.2916], ["O", "6k", 0.3446, 0, 0.1798]], "relaxed_in": "r²SCAN", "starting_structure": "a calculated one from the Open Quantum Materials Database"}, "values": {"gap_slope_with_pressure_meV_per_GPa": 85.0, "gap_slope_with_log_volume_eV": -12.1, "least_direct_gap_slope_with_log_volume_eV": -12.1, "hydrostatic_bulk_modulus_GPa": 142}, "ground_state": {"method": "r²SCAN", "program": "dft", "energy_above_hull_meV_per_atom": 19, "band_gap_eV": 4.1, "magnetic_order": "none"}, "notes_on_the_results": {"notes": ["With 2% less and more volume (steps of 0.02 in ln V), and the shape and atoms relaxed, the pressure changes by +2.97 and −2.72 GPa, which is a bulk modulus of 142 GPa. Each 1% of volume changes a by 0.25% and c by 0.49%.", "The r²SCAN gap changes by +238 meV when squeezed and by −247 meV when stretched, so dE/d ln V is −12.11 eV and dE/dP is 85.0 meV per GPa.", "The gap stays direct, so the least direct gap has nearly the same slope."]}, "run_times": {"this_property": ["r²SCAN relaxation in a fixed cell, 5 runs (10 atoms, 448 k-points): from 6 s (1 step) to 12 s (4 steps) on 16 vCPUs, summing to 38 s.", "r²SCAN single point with band energies, 3 runs (10 atoms, 81 k-points, bands at 39 k-points): 6 to 7 s each on 4 vCPUs (AMD EPYC), summing to 19 s.", "Together these used 11 vCPU-minutes."]}}